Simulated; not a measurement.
{"formula": "C10H8Cl2N2O3S2Sb2", "space_group": "P-1", "property": "orbital make-up of the electronic states", "method": {"name": "r²SCAN+rVV10, with Löwdin's projections of the states", "program": "our DFT code", "known_error": "In our tests on 61 crystals, our DFT code and VASP agreed within 0.05 eV on a centre and 1 point on a share nine times in ten, but another choice of orbitals often changes a share by 10 to 60% of itself, and typically moves a centre by 0.1 eV, or by 0.3 for an early metal's d and 0.7 for a metal's p."}, "notes": ["Our DFT code projects the states on free atoms' orbitals, made orthogonal by Löwdin's method, and our own script averages over energy, so counts and shares are approximate.", "A shell's centre is the mean energy of the middle 80% of its filled states, over all its element's atoms, and its marks are the means around their 10% and 90% points. Its count includes its share of the bonds, so a formally empty shell has one too.", "Energies are from the valence-band top, and states are counted down to −12 eV, or −17 for Sb 5s. A shell may have gaps between its marks, so its centre is a mean and needn't be a level. Weight in a distant band can pull a mark far out, and the centre too.", "The shares of the highest filled and the lowest empty state are means over any states that are degenerate with them. Those within 0.3 eV can differ, since a flatter band nearby can outweigh that state.", "The rest of the states lies in shells that aren't named, such as most elements' outer s, or in no orbital, as between the atoms.", "These states are calculated without spin–orbit coupling, which would split Sb 5p.", "The remaining notes are on the crystal's structure and ground state.", "In a crystal of molecules, the gap in r²SCAN+rVV10 was typically 35 to 45% narrower than by G₀W₀ in our tests."], "caution": "Some of these results are doubtful; see the notes after them.", "structure": {"cell": {"a": 9.176, "b": 10.328, "c": 10.475, "alpha": 81.31, "beta": 61.87, "gamma": 67.1}, "sites": [["N", "2i", 0.2227, 0.4015, 0.0759], ["N", "2i", 0.2267, 0.3915, 0.5532], ["H", "2i", 0.0425, 0.5797, 0.0427], ["H", "2i", 0.1258, 0.7414, 0.1324], ["H", "2i", 0.1327, 0.3365, 0.4338], ["H", "2i", 0.2174, 0.0845, 0.5012], ["H", "2i", 0.3656, 0.0104, 0.6651], ["H", "2i", 0.3618, 0.6327, 0.2142], ["H", "2i", 0.4159, 0.1908, 0.7553], ["H", "2i", 0.5013, 0.3709, 0.2079], ["Sb", "2i", 0.1742, 0.1209, 0.1338], ["Sb", "2i", 0.2258, 0.6895, 0.5717], ["C", "2i", 0.1425, 0.5431, 0.0806], ["C", "2i", 0.1906, 0.6283, 0.1299], ["C", "2i", 0.1959, 0.2958, 0.5037], ["C", "2i", 0.2436, 0.1584, 0.5432], ["C", "2i", 0.3013, 0.3576, 0.6456], ["C", "2i", 0.3252, 0.1184, 0.6338], ["C", "2i", 0.3222, 0.567, 0.1753], ["C", "2i", 0.3529, 0.218, 0.6849], ["C", "2i", 0.3499, 0.3368, 0.1222], ["C", "2i", 0.4004, 0.4223, 0.1716], ["O", "2i", 0.03, 0.2444, 0.3093], ["O", "2i", 0.1742, 0.3239, 0.024], ["O", "2i", 0.1807, 0.522, 0.507], ["S", "2i", 0.3262, 0.4865, 0.7123], ["S", "2i", 0.4367, 0.1548, 0.1221], ["Cl", "2i", 0.2336, 0.8184, 0.7618], ["Cl", "2i", 0.2207, 0.9152, 0.2964]], "relaxed_in": "r²SCAN+rVV10", "starting_structure": "a measured one from the Crystallography Open Database"}, "values": {"filled_shells": {"N 2p": {"electrons_per_atom": 2.7, "centre_eV": -7.42, "lower_mark_eV": -11.8, "upper_mark_eV": -2.2}, "H 1s": {"electrons_per_atom": 0.7, "centre_eV": -6.1, "lower_mark_eV": -10.1, "upper_mark_eV": -3.9}, "Sb 5s": {"electrons_per_atom": 1.7, "centre_eV": -6.66, "lower_mark_eV": -10.7, "upper_mark_eV": -0.6}, "Sb 5p": {"electrons_per_atom": 1.7, "centre_eV": -3.24, "lower_mark_eV": -6.7, "upper_mark_eV": -0.7}, "C 2p": {"electrons_per_atom": 2.8, "centre_eV": -5.22, "lower_mark_eV": -9.9, "upper_mark_eV": -1.5}, "O 2p": {"electrons_per_atom": 4.7, "centre_eV": -3.4, "lower_mark_eV": -8.3, "upper_mark_eV": -0.9}, "S 3p": {"electrons_per_atom": 4.2, "centre_eV": -2.45, "lower_mark_eV": -6.2, "upper_mark_eV": -0.2}, "Cl 3p": {"electrons_per_atom": 5.5, "centre_eV": -1.81, "lower_mark_eV": -3.8, "upper_mark_eV": -0.9}}, "shares_within_0.3_eV_of_the_valence_band_top_percent": {"S 3p": 40, "C 2p": 20, "O 2p": 14, "Cl 3p": 9, "Sb 5s": 5, "N 2p": 5, "Sb 5p": 5, "the rest": 2}, "shares_within_0.3_eV_of_the_conduction_band_bottom_percent": {"C 2p": 56, "N 2p": 19, "Sb 5p": 8, "O 2p": 5, "S 3p": 3, "Cl 3p": 1, "the rest": 6}, "shares_of_the_highest_filled_state_percent": {"S 3p": 46, "C 2p": 23, "O 2p": 12, "Cl 3p": 7, "N 2p": 5, "Sb 5s": 4, "Sb 5p": 3, "the rest": 1}, "shares_of_the_lowest_empty_state_percent": {"C 2p": 49, "N 2p": 18, "Sb 5p": 16, "S 3p": 4, "O 2p": 4, "Cl 3p": 3, "the rest": 7}}, "ground_state": {"method": "r²SCAN+rVV10", "program": "our DFT code", "energy_above_hull_meV_per_atom": 331, "magnetic_order": "none"}, "notes_on_the_results": {"notes": ["What a shell has below the lowest energy that is counted, as in the 2s bands of N, O and F, is left out, so its count can be short. That limit may run through a band here, so the marks and centres of N 2p and H 1s may depend on it."]}, "run_times": {"this_property": ["Our DFT code, r²SCAN+rVV10 single point with density of states (58 atoms, 36 k-points, 252-point k-mesh for the density of states): 6.0 min on 16 vCPUs (Intel Xeon)."]}}